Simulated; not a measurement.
{"film": "amorphous In₂O₃", "defect": "one added H", "method": "Plane-wave PAW DFT in VASP 6.6.1, with the potentials In_d, Ga_d_GW, Zn, O and H, at 450 eV, in a periodic amorphous cell of about 72 metal atoms, made self-consistent at the one k-point (¼, ¼, ¼). Each run begins with a rough one in PBEsol, which in a charged cell gives a BRMIX warning, as it starts from neutral atoms. Every run is a single point at a structure that r²SCAN relaxed in our DFT code, in a cell that a learned potential had quenched. A defect's structure is a minimum from a search about one site. It needn't be the lowest there, nor its charge the stable one. The cell has one defect for about 100 O, and a uniform background cancels any charge. Its O are matched to the perfect film's by the least movement, which also names any vacant site, and a distance from the defect is from the nearest of that site and its H. r²SCAN and LAK are meta-GGAs, and HSE06 is a screened hybrid. A quadrupole coupling, as NMR sees it, is C_Q = eQV_zz/h, where V_zz is the largest principal value in size of the electric field gradient at the nucleus, with the atoms at rest and no spin. η is that tensor's asymmetry, from 0 to 1, and near 1 the sign of C_Q means little. Q is 2.85783 for ²H, −25.58 for ¹⁷O, 772 for ¹¹⁵In, 107 for ⁷¹Ga and 122 for ⁶⁷Zn, in mb (Pyykkö, Mol. Phys. 116, 1328, 2018), the last good to 8%. The cores are frozen, so their polarisation is left out. The atoms described are any H, any hydroxyl's O, the nearest metal to any H on metal and, where electrons are trapped, the nearby metal or pair of metals whose spheres gain most s electrons in r²SCAN. Beside an H, those must also match the metals that hold the electrons in our DFT code. If that leaves no O or no metal, the most changed one is added, which is that within 4 Å whose 1s level the defect moves most, up or down. In, Ga and Zn count as bonded to O within 2.65, 2.35 and 2.5 Å, and to H within 2.45, 2.2 and 2.25, and H to O within 1.3.", "film's_making": "The film is modelled by 7 cubic, periodic and stoichiometric cells of 180 atoms, with no surface and no hydrogen of their own. A learned potential cooled each from a melt, at 30 K/ps from 1,900 to 700 K, at no pressure. Most compositions were cooled more slowly, but those like this one then tend to crystallise. 5 more of this film's cells were dropped for beginning to crystallise. r²SCAN relaxed the cells to zero pressure, though a cube keeps a shear stress of about 1 GPa, and aged them: it put a vacancy (neutral, and +2) or a proton at each O, or a hydride beside each metal atom, relaxed, undid that and relaxed again, and kept any form that was over 0.04 eV lower with no O–O or metal–metal bond. A wider search can still find lower ones. A sputtered or ALD film isn't made so, and its structure may differ.", "known_errors": "Against PySCF's r²SCAN with all electrons in 11 small molecules, the gradients at In, Ga and Zn were on average 10 to 12% too small with the usual potentials, and 2 to 4% with semicore ones, which free the next s and p shells. With either they were about 4% too small at O, and 3% too large at H. In four cells of amorphous InGaZnO₄, semicore potentials raised In's by 10%, Ga's by 9% and Zn's by 4%. No value here is corrected for that. In five defects' cells with the usual potentials, a cutoff of 600 eV or four k-points moved an element's in r²SCAN by under 1% on average. No larger cell was tried, and no second code has repeated a film.", "lab_check": "Against seven measured couplings of Zn, Ga and O in crystalline oxides and hydroxides, r²SCAN's median miss was 20%, which misses our bar of 15%, LAK's 20% and HSE06's 18%. r²SCAN's were 20 to 26% too small at three Ga, 43% at the one Zn, and up to 17% too large at three O. With semicore potentials, which we tried afterwards, its median miss was 18%. We found none at In or H, or in a film.", "series": "Quadrupole couplings: added H atoms in amorphous In₂O₃", "cell": {"name": "cell 5, site 153", "atoms_with_no_defect": "In72 O108", "side_Å": 13.43, "film's_density_g/cm³": 6.77}, "charge": "−1", "hydrogen_is": "a hydroxyl", "atoms_within_4_Å_of_the_defect_or_described_below,_by_their_numbers_in_this_cell,_xyz_in_Å": "H 180: 0.00 0.00 0.00; O 179: 0.80 -0.04 0.65; O 81: -0.93 -0.50 -1.05; In 63: 0.77 -2.18 0.37; In 71: 2.09 1.69 -0.08; In 29: -2.58 -0.94 0.05; In 36: -0.71 0.82 -2.58; O 79: 0.42 2.54 1.26; O 113: 1.04 2.06 -1.87; O 151: -1.39 -2.45 1.08; O 140: -2.66 0.92 1.10; In 34: 0.82 1.06 2.79; In 25: -1.54 2.65 0.55; O 106: 1.17 -2.22 -1.95; O 114: -1.62 2.48 -1.57; O 178: 2.71 1.26 1.92; O 141: 0.79 -2.38 2.56; O 100: -0.81 0.11 3.56; O 153: 2.98 -2.01 0.69; In 45: -1.07 -1.94 3.29; In 40: 4.63 0.38 -1.52", "about_this_form": ["A wider search in r²SCAN has since found a lower form at this site and charge.", "In r²SCAN this form's highest filled level lies over the conduction edge or within 0.3 eV of it, so in a larger cell the band may take its electrons.", "Its H is bonded as at charge +1, and metals nearby trap the two further electrons. Except in Ga-rich films with no In, such forms nearly always lie over their site's form at +1 in HSE06, even with the Fermi level at the conduction edge.", "The film doesn't go back once this defect is undone, so its changes include a lasting rearrangement."], "nuclei": [{"nucleus": "²H of atom 180", "is": "a hydroxyl's H", "neighbours_(and_how_many_O_each_metal_has)": "nearest O at 1.028 and 1.49 Å; its O has In at 2.16 Å (6 O), In at 2.28 Å (5 O), In at 2.40 Å (6 O)", "C_Q_MHz": {"r²SCAN": 0.14, "LAK": 0.135, "HSE06": 0.14}, "η": {"r²SCAN": 0.13, "LAK": 0.14, "HSE06": 0.13}}, {"nucleus": "¹⁷O of atom 179", "is": "a hydroxyl's O", "neighbours_(and_how_many_O_each_metal_has)": "In at 2.16 Å (6 O), In at 2.28 Å (5 O), In at 2.40 Å (6 O); H at 1.028 Å", "from_the_defect_Å": 1.03, "in_the_perfect_film": "In at 2.03 Å (5 O), In at 2.05 Å (5 O), In at 2.09 Å (6 O)", "moved_from_there_Å": 3.37, "in_the_perfect_film_in_r²SCAN": {"C_Q_MHz": 4.57, "η": 0.33}, "C_Q_MHz": {"r²SCAN": 2.62, "LAK": -2.84, "HSE06": 2.75}, "η": {"r²SCAN": 0.9, "LAK": 0.85, "HSE06": 0.8}}, {"nucleus": "¹¹⁵In of atom 40", "is": "a metal with a share of the trapped electrons", "neighbours": "O at 2.14, 2.18, 2.19 and 2.24 Å; nearest metal In at 3.04 Å", "from_the_defect_Å": 4.88, "in_the_perfect_film": "O at 2.03, 2.10, 2.12, 2.13 and 2.17 Å; nearest metal In at 3.18 Å", "moved_from_there_Å": 0.58, "s_electrons_gained_in_r²SCAN": 0.1, "in_the_perfect_film_in_r²SCAN": {"C_Q_MHz": 149, "η": 0.23}, "C_Q_MHz": {"r²SCAN": 148, "LAK": 157, "HSE06": 160}, "η": {"r²SCAN": 0.47, "LAK": 0.43, "HSE06": 0.42}}], "other_atoms_within_4_Å": {"columns": "the atom (and its neighbours), its distance from the defect in Å, C_Q in MHz in the perfect film in r²SCAN, the same here in r²SCAN, LAK and HSE06, and η here in r²SCAN", "rows": ["O 81 (In2, was In3) 1.49 4.55 -4.24 -3.88 -4.56 0.56", "In 63 (6 O) 2.34 -173 85 82 89 0.77", "In 71 (5 O) 2.69 178 161 147 162 0.86", "In 29 (5 O) 2.74 -150 172 169 183 0.88", "In 36 (5 O) 2.80 -156 165 162 174 0.74", "O 79 (In4) 2.87 -1.31 -2.06 -1.99 2.14 0.95", "O 113 (In4) 2.97 -0.90 -1.42 -1.27 -1.44 0.48", "O 151 (In4) 3.02 1.72 1.91 1.88 1.92 0.86", "O 140 (In3) 3.02 4.76 4.83 4.30 5.20 0.65", "In 34 (6 O) 3.09 -349 -319 -317 -339 0.26", "In 25 (5 O) 3.11 97 109 109 116 0.49", "O 106 (In4) 3.18 3.96 4.63 4.43 4.83 0.37", "O 114 (In4) 3.35 2.47 2.53 -2.35 2.70 0.99", "O 178 (In4) 3.55 2.22 -2.47 -2.25 -2.48 0.45", "O 141 (In3, was In4) 3.58 2.04 4.48 4.02 4.81 0.96", "O 100 (In3) 3.65 4.06 4.53 4.09 4.85 0.35", "O 153 (In4) 3.66 -2.82 -3.05 -2.82 -3.20 0.44", "In 45 (5 O, was 6 O) 3.97 -209 -196 -196 -210 0.49"]}, "run_times": ["r²SCAN ground state, with core levels and field gradients, in VASP, 2 runs (180 to 181 atoms): 911 to 1,014 s each on 16 vCPUs (AMD EPYC, Intel Xeon).", "LAK ground state, with core levels and field gradients, in VASP (181 atoms): 811 s on 16 vCPUs (AMD EPYC).", "HSE06 ground state, with core levels and field gradients, in VASP (181 atoms): 2,937 s on 16 vCPUs (AMD EPYC)."]}